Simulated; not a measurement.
{"formula": "Fe2Rh3Zn", "space_group": "P4/mmm", "property": "relaxed structure and formation energy", "method": {"name": "r²SCAN", "program": "dft", "known_error": "On magnetic metals in our tests, it missed measured formation enthalpies by 0.08 eV per atom and volumes by 2% on average. Its competing phases and elements may have used any of our builds. Put on one zero, their energies agreed within 0.13 meV per atom in nine of ten, but about one magnetic run in fifty ended in another state."}, "notes": ["A learned potential took the relaxation's first steps, and DFT finished it. No distortion of lower symmetry was looked for, except any that an order of spins or orbitals brings, so the crystal may be unstable against one.", "The hull is built from a list of measured and predicted phases of these elements, in the same method. Most of those were relaxed by a learned potential and then loosely by DFT, which in a few left the potential's cell as it was.", "In our tests the cohesive energies of 22 transition metals missed by 0.4 eV per atom on average, and a compound carries its elements' errors in proportion.", "The states at the Fermi level are averaged over about 0.1 eV.", "A label such as Rh1 counts that element's sites, in the structure's order.", "The formation energy is relative to ferromagnetic bcc Fe, fcc Rh and hcp Zn.", "Our list of phases has no other structure of this formula, so none was compared.", "r²SCAN puts the magnetic metals Cr, Fe and Co too low in energy beside many of their compounds, so one that has been made can seem unstable, most of all where that element is among its competing phases. In our tests, the formation energies of CoSb, Co₂P, Zr₂Co, HfCo₂, FeGe, FeSi and Cr₃Si lay about 0.1 to 0.2 eV per atom above measured ones, but those of Pt's alloys with Cr or Fe (CrPt₃, FePt, FePt₃ and Fe₃Pt) lay about as far below.", "The calculation leaves out spin–orbit coupling, which is strong on Rh, and can change or remove the moments, and with them the order and any gap.", "r²SCAN can give a metal moments that are too large, or that the real one lacks, and can choose the wrong order."], "structure": {"cell": {"a": 3.001, "c": 8.918}, "sites": [["Fe", "2g", 0, 0, 0.1707], ["Rh", "1c", 0.5, 0.5, 0], ["Rh", "2h", 0.5, 0.5, 0.3288], ["Zn", "1b", 0, 0, 0.5]], "relaxed_in": "r²SCAN", "before_relaxation": {"source": "a calculated one from the Alexandria database", "space_group": "P4/mmm", "cell": {"a": 3.017, "c": 9.032}, "sites": [["Fe", "2g", 0, 0, 0.169], ["Rh", "1c", 0.5, 0.5, 0], ["Rh", "2h", 0.5, 0.5, 0.3278], ["Zn", "1b", 0, 0, 0.5]]}}, "values": {"formation_energy_eV_per_atom": -0.361, "energy_above_hull_meV_per_atom": 0, "cohesive_energy_eV_per_atom": 4.88, "band_gap_eV": 0.0, "states_at_fermi_level_per_eV_per_atom": 0.21, "unenhanced_sommerfeld_coefficient_mJ_per_K2_per_mol_of_atoms": 0.5, "density_g_per_cm3": 10.05, "volume_Å3_per_atom": 13.38, "magnetic_order": "ferromagnetic", "kind_of_order_is_decided_in_this_method": true, "net_moment_μB_per_formula_unit": 9.23, "dimensions_of_bonding": 3, "is_polar": false, "nearest_neighbours_Å": {"Fe–Rh": 2.55, "Rh–Zn": 2.61}, "neighbours": {"Fe": "8 Rh (4 at 2.55 and 4 at 2.61 Å), 1 Zn at 2.94 Å and 5 Fe (4 at 3.00 and 1 at 3.04 Å)", "Rh1": "8 Fe at 2.61 Å and 6 Rh (2 at 2.93 and 4 at 3.00 Å)", "Rh2": "4 Fe at 2.55 Å, 4 Zn at 2.61 Å and 6 Rh (1 at 2.93, 4 at 3.00 and 1 at 3.05 Å)", "Zn": "8 Rh at 2.61 Å, 2 Fe at 2.94 Å and 4 Zn at 3.00 Å"}, "lowest_mixture_of_other_formulas": [{"formula": "Fe3Rh4Zn", "space_group": "R-3m", "share_of_atoms": 0.667, "formation_energy_eV_per_atom": -0.339, "structure_is_by_analogy": true}, {"formula": "FeRh2Zn", "space_group": "Fm-3m", "share_of_atoms": 0.333, "formation_energy_eV_per_atom": -0.398, "structure_is_from": "the Materials Project"}], "energy_above_that_mixture_meV_per_atom": -2}, "run_times": {"relaxation_and_ground_state": ["The learned potential PET-OMat, first guess at the structure, which DFT may not use (6 atoms): 10 s on 4 vCPUs (AMD EPYC).", "r²SCAN single point, 19 runs: from 7 s (6 atoms, 128 k-points, spin-polarised) to 32 s (12 atoms, 200 k-points, spin-polarised, light settings) on 4 vCPUs (AMD EPYC), summing to 4.5 min.", "r²SCAN single point, 2 runs (spin-polarised): 10 s (12 atoms, 512 k-points) and 22 s (24 atoms, 128 k-points, light settings) on 16 vCPUs (AMD EPYC).", "r²SCAN relaxation (6 atoms, 432 k-points, spin-polarised, 5 steps): 21 s on 4 vCPUs (AMD EPYC).", "r²SCAN relaxation, 2 runs (12 atoms, spin-polarised): 13 s (288 k-points, 5 steps) and 21 s (216 k-points, 7 steps) on 16 vCPUs (AMD EPYC).", "r²SCAN relaxation (12 atoms, 288 k-points, spin-polarised, 4 steps): 5.3 min on 16 vCPUs (AMD EPYC).", "r²SCAN single point, 2 runs (12 atoms, 512 k-points, spin-polarised): 2.0 to 2.3 min each on 16 vCPUs (AMD EPYC).", "r²SCAN single point with band energies (6 atoms, 1,024 k-points, bands at 247 k-points, spin-polarised): 12 s on 16 vCPUs (AMD EPYC).", "Together these used 3.3 vCPU-hours."]}}